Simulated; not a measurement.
{"formula": "TiRu3Al2", "space_group": "P4/mmm", "property": "electric field gradients and quadrupole couplings", "method": {"name": "r²SCAN", "program": "dft", "known_error": "In our tests on 74 crystals, 83 quadrupole couplings of various elements lay typically 10% from the measured ones, and within 25% four times in five, though small ones can be far off."}, "notes": ["The gradients are for atoms at rest. Vzz is the tensor's principal value of largest size. A coupling is the size of eQVzz/h, for the isotope's tabulated quadrupole moment Q (Stone, IAEA, INDC(NDS)-0833, 2021). A site's number counts its element's sites in the structure's order."], "caution": "Some of these results are doubtful; see the notes after them.", "values": {"sites": {"Ti": {"Vzz_1e21_V_per_m2": -0.23, "asymmetry": 0.0, "isotope": "49Ti", "quadrupole_coupling_size_MHz": 1.37, "highest_NQR_line_MHz": 0.293}, "Ru1": {"Vzz_1e21_V_per_m2": -1.1, "asymmetry": 0.0, "isotope": "101Ru", "quadrupole_coupling_size_MHz": 12.2, "highest_NQR_line_MHz": 3.67}, "Ru2": {"Vzz_1e21_V_per_m2": null}, "Al": {"Vzz_1e21_V_per_m2": -0.33, "asymmetry": 0.0, "Vzz_axis": "along c", "isotope": "27Al", "quadrupole_coupling_size_MHz": 1.17, "highest_NQR_line_MHz": 0.35}}}, "structure": {"cell": {"a": 3.023, "c": 8.973}, "sites": [["Ti", "1a", 0, 0, 0], ["Ru", "1d", 0.5, 0.5, 0.5], ["Ru", "2h", 0.5, 0.5, 0.1691], ["Al", "2g", 0, 0, 0.3368]], "relaxed_in": "r²SCAN", "starting_structure": "a calculated one from the Alexandria database"}, "ground_state": {"method": "r²SCAN", "program": "dft", "energy_above_hull_meV_per_atom": 18, "magnetic_order": "none"}, "notes_on_the_results": {"notes": ["In 10²¹ V/m², Vzz comes out as −0.08 (asymmetry 0.00) at Ru2. That isn't given as a value, since it changes much with the k-points.", "By Löwdin's projections, Al's p orbital along the axis of Vzz holds 0.77 electrons, and the two across it 0.72 each on average. These counts move charge from anions to cations, so they compare only between sites with like neighbours, and to about 0.03 electron. In our tests an imbalance of under 0.2 electron followed the gradient poorly.", "At Ti and Ru1, a coarser mesh of k-points may change the gradient by up to a quarter, or by 0.04 × 10²¹ V/m² where it is small."]}, "run_times": {"this_property": ["r²SCAN single point with electric field gradients (6 atoms, 4,704 k-points): 10 s on 16 vCPUs (AMD EPYC).", "r²SCAN single point with electric field gradients (6 atoms, 2,250 k-points): 16 s on 4 vCPUs (AMD EPYC).", "r²SCAN single point (6 atoms, 1,024 k-points): 10 s on 4 vCPUs (AMD EPYC).", "Together these used 4.4 vCPU-minutes."]}}